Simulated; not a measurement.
{"formula": "MgF2", "space_group": "P4_2/mnm", "property": "a dopant's or impurity's charge states, levels and formation energy", "of": {"defect": "Pt on Mg's site"}, "series": ["Guests on Mg's site in MgF2 (P4_2/mnm)", "Pt on Mg's site in different crystals"], "results": {"r²SCAN": {"method": {"name": "r²SCAN supercell at one k-point, searched from several starting structures in PBEsol, corrected for its size, and set against HSE06's band edges", "program": "VASP 6.6.1 for the supercells and the alignment of the band edges, and our DFT code for the host's permittivities, gap in HSE06 and competing phases, with our own scripts for the search, the relaxations and the size correction", "known_error": "As it's run here, against 33 measured levels of 4d and 5d metals on a site (21 in Si or Ge), this method was 0.18 eV off on average, or 14% of the gap (35% at worst), and mostly too high, where guessing mid-gap is 26% off. Any that it didn't find in the gap (5) count as at its edge. That passed our mark. The tests of the method as it's run here weren't blind: the calculation, and our rules for which values count, were refined after results on those cases had been seen, though nothing was fitted to them. Formation energies were checked only for 8 interstitial 3d metals in Si, and were 0.43 eV (16%) from measured ones on average, and mostly too low.", "formation_energies": "They are VASP's, and aren't shifted to our DFT code's, since no repeat in that code gave one. Only one of the host's elements is set by our DFT code's formation energy of the host. VASP's PAW files here are lighter, and on 247 binary compounds such files' formation energies differed from our DFT code's by 2% on average, but by up to 0.6 eV an ion in oxides."}, "values": {"stable_charges": null, "transition_levels": null, "formation_energy_with_fermi_level_at_valence_band_top_eV": null, "formation_energy_with_fermi_level_in_mid_gap_eV": null}}, "HSE06": {"method": {"name": "HSE06 supercell at one k-point, with the atoms relaxed from where r²SCAN left them after a search in PBEsol, and corrected for its size", "program": "Our DFT code, after the semilocal runs in VASP 6.6.1, with our own scripts for the search, the relaxations and the size correction", "known_error": "As it's run here, against 33 measured levels of 4d and 5d metals on a site (21 in Si or Ge), this method was 0.12 eV off on average, or 10% of the gap (32% at worst), and mostly too high, where guessing mid-gap is 26% off. Any that it didn't find in the gap (6) count as at its edge. That passed our mark. The tests of the method as it's run here weren't blind: the calculation, and our rules for which values count, were refined after results on those cases had been seen, though nothing was fitted to them."}, "values": {"stable_charges": null, "transition_levels": null}}, "DD-RSH-CAM": {"method": {"name": "DD-RSH-CAM supercell at one k-point, with the atoms relaxed from where r²SCAN left them after a search in PBEsol, and corrected for its size", "program": "Our DFT code, after the semilocal runs in VASP 6.6.1, with our own scripts for the search, the relaxations and the size correction", "known_error": "As it's run here, against 31 measured levels of 4d and 5d metals on a site (21 in Si or Ge), this method was 0.17 eV off on average, or 13% of the gap (32% at worst), and mostly too high, where guessing mid-gap is 25% off. Any that it didn't find in the gap (6) count as at its edge. That passed our mark. It gave no value for 2 more. The tests of the method as it's run here weren't blind: the calculation, and our rules for which values count, were refined after results on those cases had been seen, though nothing was fitted to them."}, "values": {"stable_charges": null, "transition_levels": null}}}, "agreement": "No functional gave this defect settled charges or levels, so there are none to compare.", "explaining_quantities": {"about": "These are for the first supercell, and the charges that came out stable, except those whose energy is only an estimate. Each functional relaxes from the last one's structure, and stops once it's predicted to gain under 8 meV more (16 in r²SCAN, after its first step), so distances may be a few hundredths of an Å off its own minimum, or still the last one's. One k-point can split bonds that should be equal, by as much as 6% for a soft centre in a narrow gap, and so a splitting of that size doesn't show a real distortion. A guest's move off its site may be false too. Orbitals are Kohn–Sham ones at the supercell's one k-point, which misses the band edges, and count from that functional's own valence-band top with no correction for the cell's charge, so they aren't transition levels. The nearest atoms needn't all be bonded.", "host_band_edges_on_r²SCAN's_structure_with_the_mean_potentials_aligned": {"r²SCAN": {"valence_band_top_eV": 0.0, "conduction_band_bottom_eV": 8.05}, "HSE06": {"valence_band_top_eV": -1.13, "conduction_band_bottom_eV": 8.34}}, "r²SCAN": {"moments_and_shares": "within VASP's atomic spheres", "nearest_atoms_of_the_replaced_atom_Å": {"F": [1.98, 1.98, 1.99, 1.99, 1.99, 1.99]}, "by_charge": {"+2": {"is_settled": false, "no_atom_moved_in_this_functional": true, "nearest_atoms_Å": {"F": [1.95, 1.95, 1.95, 1.95, 1.96, 1.96]}, "guest_off_its_site_Å": 0.0, "largest_move_of_a_host_atom_Å": 0.15, "the_cell's_moment_μB": 0, "highest_filled_orbital": {"eV": -0.22, "percent_on_the_guest": 0}, "lowest_empty_orbital": {"eV": 2.7, "percent_on_the_guest": 63}}, "+1": {"is_settled": false, "nearest_atoms_Å": {"F": [1.99, 1.99, 2.02, 2.01, 2.22, 2.22]}, "guest_off_its_site_Å": 0.0, "largest_move_of_a_host_atom_Å": 0.23, "the_cell's_moment_μB": 1, "moment_on_the_guest_μB": 0.71, "highest_filled_orbital": {"eV": 1.99, "percent_on_the_guest": 63}, "lowest_empty_orbital": {"eV": 3.38, "percent_on_the_guest": 67}}, "0": {"is_settled": false, "nearest_atoms_Å": {"F": [2.16, 2.16, 2.22, 2.22, 2.22, 2.23]}, "guest_off_its_site_Å": 0.0, "largest_move_of_a_host_atom_Å": 0.24, "the_cell's_moment_μB": 2, "moment_on_the_guest_μB": 1.58, "highest_filled_orbital": {"eV": 3.08, "percent_on_the_guest": 71}, "lowest_empty_orbital": {"eV": 5.19, "percent_on_the_guest": 82}}, "-1": {"is_settled": false, "nearest_atoms_Å": {"F": [2.14, 2.15, 2.3, 2.3, 2.63, 2.63]}, "guest_off_its_site_Å": 0.0, "largest_move_of_a_host_atom_Å": 0.65, "the_cell's_moment_μB": 1, "moment_on_the_guest_μB": 0.87, "highest_filled_orbital": {"eV": 5.38, "percent_on_the_guest": 89}, "lowest_empty_orbital": {"eV": 6.87, "percent_on_the_guest": 85}}, "-2": {"is_settled": false, "nearest_atoms_Å": {"F": [2.0, 2.02, 2.74, 2.76], "Mg": [2.59, 2.61]}, "guest_off_its_site_Å": 1.15, "largest_move_of_a_host_atom_Å": 0.68, "the_cell's_moment_μB": 0, "highest_filled_orbital": {"eV": 4.98, "percent_on_the_guest": 90}, "lowest_empty_orbital": {"eV": 8.37, "percent_on_the_guest": 57}}, "-4": {"is_settled": false, "nearest_atoms_Å": {"F": [2.55, 2.67, 2.67, 2.99, 3.07, 3.07], "Mg": [2.6, 2.65, 2.66, 2.75, 2.84]}, "guest_off_its_site_Å": 1.71, "largest_move_of_a_host_atom_Å": 1.18, "the_cell's_moment_μB": 0, "highest_filled_orbital": {"eV": 5.3, "percent_on_the_guest": 94}, "lowest_empty_orbital": {"eV": 8.87, "percent_on_the_guest": 14}}}}, "HSE06": {"moments_and_shares": "Hirshfeld's and Voronoi's, in our DFT code", "nearest_atoms_of_the_replaced_atom_Å": {"F": [1.98, 1.98, 1.99, 1.99, 1.99, 1.99]}, "by_charge": {"+2": {"is_settled": false, "nearest_atoms_Å": {"F": [1.92, 1.92, 1.93, 1.93, 1.93, 1.94]}, "guest_off_its_site_Å": 0.0, "largest_move_of_a_host_atom_Å": 0.15, "the_cell's_moment_μB": 0, "highest_filled_orbital": {"eV": -0.2, "percent_on_the_guest": 12}, "lowest_empty_orbital": {"eV": 4.88, "percent_on_the_guest": 56}}, "+1": {"is_settled": false, "nearest_atoms_Å": {"F": [1.97, 1.97, 1.98, 1.99, 2.19, 2.2]}, "guest_off_its_site_Å": 0.0, "largest_move_of_a_host_atom_Å": 0.21, "the_cell's_moment_μB": 1, "moment_on_the_guest_μB": 0.71, "highest_filled_orbital": {"eV": 2.38, "percent_on_the_guest": 56}, "lowest_empty_orbital": {"eV": 5.7, "percent_on_the_guest": 61}}, "0": {"is_settled": false, "nearest_atoms_Å": {"F": [2.14, 2.14, 2.2, 2.2, 2.2, 2.2]}, "guest_off_its_site_Å": 0.0, "largest_move_of_a_host_atom_Å": 0.21, "the_cell's_moment_μB": 2, "moment_on_the_guest_μB": 1.56, "highest_filled_orbital": {"eV": 3.48, "percent_on_the_guest": 63}, "lowest_empty_orbital": {"eV": 7.31, "percent_on_the_guest": 74}}, "-1": {"is_settled": false, "nearest_atoms_Å": {"F": [2.13, 2.14, 2.28, 2.28, 2.59, 2.59]}, "guest_off_its_site_Å": 0.0, "largest_move_of_a_host_atom_Å": 0.61, "the_cell's_moment_μB": 1, "moment_on_the_guest_μB": 0.84, "highest_filled_orbital": {"eV": 5.81, "percent_on_the_guest": 80}, "lowest_empty_orbital": {"eV": 9.08, "percent_on_the_guest": 70}}, "-2": {"is_settled": false, "nearest_atoms_Å": {"F": [1.97, 2.0, 2.73, 2.77], "Mg": [2.6, 2.63]}, "guest_off_its_site_Å": 1.16, "largest_move_of_a_host_atom_Å": 0.64, "the_cell's_moment_μB": 0, "highest_filled_orbital": {"eV": 5.61, "percent_on_the_guest": 71}, "lowest_empty_orbital": {"eV": 10.15, "percent_on_the_guest": 20}}, "-4": {"is_settled": false, "nearest_atoms_Å": {"F": [2.56, 2.64, 2.64, 2.98, 3.08, 3.09], "Mg": [2.59, 2.66, 2.67, 2.73, 2.82]}, "guest_off_its_site_Å": 1.71, "largest_move_of_a_host_atom_Å": 1.18, "the_cell's_moment_μB": 0, "highest_filled_orbital": {"eV": 5.76, "percent_on_the_guest": 57}, "lowest_empty_orbital": {"eV": 10.26, "percent_on_the_guest": 7}}}}, "DD-RSH-CAM": {"moments_and_shares": "Hirshfeld's and Voronoi's, in our DFT code", "nearest_atoms_of_the_replaced_atom_Å": {"F": [1.99, 1.99, 1.99, 1.99, 1.99, 1.99]}, "by_charge": {"+2": {"is_settled": false, "nearest_atoms_Å": {"F": [1.89, 1.89, 1.9, 1.9, 1.9, 1.9]}, "guest_off_its_site_Å": 0.01, "largest_move_of_a_host_atom_Å": 0.15, "the_cell's_moment_μB": 0, "highest_filled_orbital": {"eV": -0.08, "percent_on_the_guest": 47}, "lowest_empty_orbital": {"eV": 10.49, "percent_on_the_guest": 59}}, "+1": {"is_settled": false, "nearest_atoms_Å": {"F": [1.94, 1.94, 1.95, 1.96, 2.19, 2.19]}, "guest_off_its_site_Å": 0.01, "largest_move_of_a_host_atom_Å": 0.21, "the_cell's_moment_μB": 1, "moment_on_the_guest_μB": 0.76, "highest_filled_orbital": {"eV": 2.66, "percent_on_the_guest": 54}, "lowest_empty_orbital": {"eV": 11.17, "percent_on_the_guest": 63}}, "0": {"is_settled": false, "nearest_atoms_Å": {"F": [2.15, 2.15, 2.19, 2.19, 2.19, 2.19]}, "guest_off_its_site_Å": 0.0, "largest_move_of_a_host_atom_Å": 0.21, "the_cell's_moment_μB": 2, "moment_on_the_guest_μB": 1.64, "highest_filled_orbital": {"eV": 3.54, "percent_on_the_guest": 61}, "lowest_empty_orbital": {"eV": 13.06, "percent_on_the_guest": 76}}, "-1": {"is_settled": false, "nearest_atoms_Å": {"F": [2.19, 2.2, 2.28, 2.28, 2.56, 2.56]}, "guest_off_its_site_Å": 0.0, "largest_move_of_a_host_atom_Å": 0.58, "the_cell's_moment_μB": 1, "moment_on_the_guest_μB": 0.88, "highest_filled_orbital": {"eV": 6.8, "percent_on_the_guest": 83}, "lowest_empty_orbital": {"eV": 14.28, "percent_on_the_guest": 25}}, "-2": {"is_settled": false, "nearest_atoms_Å": {"F": [1.96, 1.97, 2.77, 2.81], "Mg": [2.61, 2.64]}, "guest_off_its_site_Å": 1.16, "largest_move_of_a_host_atom_Å": 0.6, "the_cell's_moment_μB": 0, "highest_filled_orbital": {"eV": 7.51, "percent_on_the_guest": 71}, "lowest_empty_orbital": {"eV": 15.09, "percent_on_the_guest": 6}}, "-4": {"is_settled": false, "nearest_atoms_Å": {"Mg": [2.58, 2.68, 2.68, 2.74, 2.87], "F": [2.61, 2.62, 2.65, 2.94, 3.07, 3.08]}, "guest_off_its_site_Å": 1.75, "largest_move_of_a_host_atom_Å": 1.2, "the_cell's_moment_μB": 0, "highest_filled_orbital": {"eV": 8.07, "percent_on_the_guest": 46}, "lowest_empty_orbital": {"eV": 15.04, "percent_on_the_guest": 8}}}}}, "structure": {"host": {"relaxed_in": "r²SCAN", "relaxed_by": "our DFT code", "cell": {"a": 4.619, "c": 3.045}, "sites": [["Mg", "2a", 0, 0, 0], ["F", "4f", 0.303, 0.303, 0]], "starting_structure": "a measured one from the Crystallography Open Database"}, "defect_in_r²SCAN": {"supercell_vectors_Å": [[9.239, 0.0, -3.045], [0.0, 4.619, -9.134], [4.619, 9.239, 0.0]], "the_16_nearest_atoms_from_the_guest_by_charge_Å": {"+2, not settled": [["F", -1.38, -1.37, 0.01], ["F", 1.38, 1.37, -0.01], ["F", 0.89, -0.89, 1.5], ["F", -0.89, 0.89, -1.5], ["F", -0.89, 0.88, 1.5], ["F", 0.89, -0.88, -1.5], ["Mg", 0.0, 0.0, -3.19], ["Mg", 0.0, 0.0, 3.19], ["F", -1.38, 3.17, 0.01], ["F", 1.38, -3.17, -0.01], ["F", -3.19, 1.38, 0.01], ["F", 3.19, -1.38, -0.01], ["F", 1.39, 1.38, 3.01], ["F", -1.39, -1.38, -3.01], ["F", -1.4, -1.38, 3.02], ["F", 1.4, 1.38, -3.02]], "+1, not settled": [["F", 1.41, 1.4, 0.0], ["F", -1.41, -1.41, 0.01], ["F", 0.89, -0.89, 1.57], ["F", -0.89, 0.89, -1.57], ["F", 0.98, -0.97, -1.73], ["F", -0.98, 0.97, 1.74], ["Mg", 0.03, -0.03, -3.16], ["Mg", -0.03, 0.02, 3.16], ["F", -1.38, 3.18, 0.01], ["F", 1.39, -3.18, -0.01], ["F", -3.19, 1.38, 0.01], ["F", 3.19, -1.38, -0.01], ["F", -1.4, -1.39, -3.04], ["F", 1.4, 1.39, 3.04], ["F", 1.4, 1.41, -3.05], ["F", -1.4, -1.41, 3.05]], "0, not settled": [["F", -1.54, -1.52, 0.01], ["F", 1.54, 1.52, 0.0], ["F", 0.98, -0.97, -1.74], ["F", -0.97, 0.97, -1.75], ["F", 0.97, -0.97, 1.75], ["F", -0.98, 0.97, 1.75], ["Mg", 0.0, 0.0, -3.13], ["Mg", 0.0, 0.0, 3.13], ["F", 1.4, -3.18, 0.0], ["F", -1.4, 3.18, 0.01], ["F", 3.2, -1.39, 0.0], ["F", -3.2, 1.39, 0.0], ["F", -1.41, -1.41, -3.05], ["F", 1.42, 1.4, -3.05], ["F", 1.41, 1.41, 3.05], ["F", -1.42, -1.4, 3.05]], "-1, not settled": [["F", 1.53, 1.5, -0.01], ["F", -1.53, -1.5, 0.01], ["F", -1.0, 0.99, -1.82], ["F", 1.0, -0.99, 1.82], ["F", 1.14, -1.09, -2.1], ["F", -1.14, 1.09, 2.1], ["Mg", 0.02, -0.01, -3.11], ["Mg", -0.02, 0.01, 3.12], ["F", -1.43, 3.22, 0.02], ["F", 1.42, -3.22, -0.01], ["F", -3.23, 1.41, 0.01], ["F", 3.23, -1.41, -0.01], ["Mg", -2.33, 2.32, -1.52], ["Mg", 2.33, -2.32, 1.52], ["Mg", 2.32, 2.33, 1.55], ["Mg", -2.33, -2.33, -1.55]], "-2, not settled": [["F", -1.77, -0.14, -0.92], ["F", 1.6, 0.29, 1.2], ["Mg", -2.06, -1.24, 0.96], ["Mg", 0.07, 1.02, 2.4], ["F", 1.21, -0.03, -2.46], ["F", -0.77, 2.31, 1.31], ["Mg", 2.47, -1.39, 0.9], ["F", 1.61, 2.42, -0.62], ["F", -1.37, -0.37, 2.67], ["F", 1.69, -2.44, -0.63], ["F", -0.88, -2.85, 0.98], ["F", -0.83, 2.01, -2.33], ["Mg", -2.28, -1.4, -2.21], ["F", 3.4, -0.49, -0.63], ["F", -0.8, -2.7, -2.14], ["Mg", 2.46, -1.37, -2.15]], "-4, not settled": [["F", -0.85, 2.4, -0.03], ["Mg", 2.6, 0.0, 0.0], ["Mg", 0.54, 2.14, -1.48], ["Mg", 0.51, 2.17, 1.45], ["F", -1.06, -1.51, 1.92], ["F", -1.0, -1.5, -1.97], ["Mg", 0.62, -2.26, 1.43], ["Mg", 0.66, -2.33, -1.48], ["F", 2.07, -2.16, -0.02], ["F", 2.26, 1.16, 1.73], ["F", 2.28, 1.13, -1.72], ["F", -2.66, 0.99, 1.7], ["F", -2.64, 0.98, -1.79], ["F", -0.29, 1.32, 3.1], ["Mg", -1.72, -0.07, 2.93], ["F", -0.27, 1.3, -3.13]]}}}, "notes": {"on all the methods": ["Charges from +4 to −4 were calculated, in a supercell of 78 atoms whose images lie 9.7 Å apart. There, at one mean-value k-point, away from Γ, VASP relaxed 38 defect structures with PBEsol, and then, with r²SCAN, the best at each charge that the defect held. A relaxation stops, often at its first step in the second functional, once it is predicted to gain under 4 meV more in the first or 8 meV in the second (16 after its first step), and that gain is counted. One that runs out of steps may have up to 50 meV left. The size correction (after Kumagai and Oba) uses a static permittivity of 4.6 to 5.4 by axis.", "Only the nearest neighbours are listed, so longer bonds may be left out.", "Every value leaves out spin–orbit coupling, which in r²SCAN hardly changes the host's gap. It is strong in the 5d shell of Pt, so any level or spin that involves that shell is less sure.", "The host was relaxed with its symmetry kept. On a coarser k-mesh that both codes took, VASP's gap with the supercell's PAW files differs from our DFT code's in HSE06 by −0.035 eV (−0.4%), and in DD-RSH-CAM by −0.087 eV (−0.6%). The conduction-band bottom is set by our DFT code's gap, so depths below it from VASP's cells would change by as much against VASP's own.", "DD-RSH-CAM's share of exact exchange comes from the electronic permittivity in r²SCAN, and wasn't made self-consistent. Fitted to the screening in the random-phase approximation on r²SCAN's bands, its inverse range is 1.53 Å⁻¹.", "The search can miss a lower structure. In the quickest 59 settled defects of a random sample, twelve further random starting structures at each charge that they held lowered the least energy at some Fermi level by over 0.1 eV in 8, in r²SCAN's first supercell, and by up to 1.3 eV (26% of that gap). This record's search had no such random structures.", "To scale any error here, 0.1 eV is 1.1% of this crystal's gap in HSE06. The tests and other runs of ours that the methods' notes cite mostly used earlier builds of the programs."], "on r²SCAN": ["The band edges are HSE06's, by our DFT code, 9.5 eV apart, with the top placed by VASP. Aligned by the mean electrostatic potential, HSE06's valence-band top lies 1.13 eV below r²SCAN's, and its conduction-band bottom 0.29 eV above r²SCAN's, whose gap is 8.05 eV with the supercell's settings. Unless it is said below, a deep level stays put while those edges move, so its depth changes by that edge's shift.", "The defect's levels aren't settled, since at a charge of +4 and −4 a run didn't finish or didn't settle.", "The study goes on without counting those runs of the defect, so none of the numbers below is settled. That leaves no calculated state at a charge of +4, though one there may be stable. It may lie far lower, so any formation energy below may be far too high, and any charge beyond those that were calculated is a guess. As the Fermi level rises through the gap, the defect's charge goes from +2 to +1, then 0, then −1, then −2, then −4. (+2/+1) lies 2.51 eV above the valence-band top and 6.96 eV below the conduction-band bottom. (+1/0) lies 4.08 eV above the valence-band top and 5.39 eV below the conduction-band bottom. (0/−1) lies 6.92 eV above the valence-band top and 2.55 eV below the conduction-band bottom. (−1/−2) lies 7.81 eV above the valence-band top and 1.66 eV below the conduction-band bottom. (−2/−4) lies 9.01 eV above the valence-band top and 0.45 eV below the conduction-band bottom. It takes more than one electron at once (negative U), and there the charge −3 lies 0.25 eV higher.", "At a charge of +2, it has 6 F at 1.95 Å, where Mg had 6 F at 1.99 Å. At a charge of +1, with one unpaired electron and 73% of the atoms' spin on one Pt, it has 6 F at 1.99 to 2.22 Å, where Mg had 6 F at 1.99 Å. At a charge of 0, with two unpaired electrons and 80% of the atoms' spin on one Pt, it has 6 F at 2.16 to 2.23 Å, where Mg had 6 F at 1.99 Å. At a charge of −1, with one unpaired electron and 84% of the atoms' spin on one Pt, it has 4 F at 2.14 to 2.30 Å, where Mg had 6 F at 1.99 Å (of which 2 F are now 2.63 Å away). At a charge of −2, it has 2 F at 2.01 Å, where Mg had 6 F at 1.99 Å (of which 4 F are now 2.74 to 3.19 Å away), and lies 1.1 Å off the site.", "Formation energy, not settled: 2.00 eV with the Fermi level in mid-gap (−4.58 eV at the valence-band top and −3.12 eV at the conduction-band bottom), under the conditions of growth that favour the defect most, with chemical potentials, counted from the elements at 0 K, of 0.00 eV for Pt and −7.57 eV for Mg, in equilibrium with elemental Pt and solid MgPtF₆ (structure by analogy). Where the energy is below zero, the defect would form until it had moved the Fermi level.", "At a charge of +1 the defect can capture an electron from the conduction-band bottom, which frees 5.39 eV. Its luminescence isn't settled, since its levels aren't, so these numbers are only for information. The atoms then move, by 2.1 amu^½ Å in mass-weighted distance, and give 2.01 eV to phonons, so the emission peaks at 3.38 eV. Of that relaxation, 0.65 eV is the correction for the cell's size, mostly for the ions' polarisation beyond it. The motion and its forces are only those within the cell. By the forces that set off that motion, the phonons' mean energy is 71 meV, and so the Huang–Rhys factor is 28. That makes the band 0.89 eV wide at half its height in the cold, and 0.95 eV at 300 K. The two states' parabolas cross 1.4 eV up, which is the classical barrier to capture without light. Any error in HSE06's gap passes into these energies.", "At a charge of +4, +2 and −4 at least one starting structure didn't settle, or moved atoms too far out for this cell, and is left out. Where Pt has a partly filled d or f shell, its levels are less sure, since r²SCAN misplaces such a shell.", "The chemical potentials rest on energies at 0 K in r²SCAN, by our DFT code, of the elements, the host and any competing phases, each relaxed within its symmetry and searched for lower magnetic states in small cells. Those phases were picked from lists of known and predicted crystals by earlier calculations and learned potentials' estimates, so one may have been missed. Unmeasured cells that seem to be only the host with a little of the guest weren't counted.", "The potentials depend on a compound of which our lists have no measured structure. If it isn't really so stable, the defect would usually cost less."], "on HSE06": ["The defect's levels aren't settled, since at a charge of +4 and −4 a run didn't finish or didn't settle. The study goes on without counting those runs of the defect, so none of the numbers below is settled. That leaves no calculated state at a charge of +4, though one there may be stable. It may lie far lower, so any formation energy below may be far too high, and any charge beyond those that were calculated is a guess.", "Our DFT code then relaxed the perfect cell and seven of the defect's structures in HSE06, on the same lattice. The perfect cell's atoms hardly moved. The valence-band top and the gap of 9.47 eV are HSE06's by our DFT code for the crystal's own cell, whose atoms were relaxed likewise, but on a k-mesh and with its symmetry kept. That hardly changed the gap.", "At each structure's end our DFT code searched for a lower electronic state, with the net spin free. The atoms were held in that search, so it can miss a state that is lower only once they have moved. For the states that count it found none more than 0.03 eV lower.", "As the Fermi level rises through the gap, the defect's charge goes from +2 to +1, then 0, then −1, then −2, then −4. (+2/+1) lies 2.65 eV above the valence-band top and 6.82 eV below the conduction-band bottom. (+1/0) lies 4.18 eV above the valence-band top and 5.29 eV below the conduction-band bottom. (0/−1) lies 6.86 eV above the valence-band top and 2.60 eV below the conduction-band bottom. (−1/−2) lies 7.93 eV above the valence-band top and 1.54 eV below the conduction-band bottom. (−2/−4) lies 9.12 eV above the valence-band top and 0.35 eV below the conduction-band bottom. It takes more than one electron at once (negative U), and there the charge −3 lies 0.30 eV higher.", "Counting from the valence-band top, the study from r²SCAN's energies, in the same gap, has (+2/+1) at 2.51 eV; (+1/0) at 4.08 eV; (0/−1) at 6.92 eV; (−1/−2) at 7.81 eV; (−2/−4) at 9.01 eV.", "At a charge of +2, it has 6 F at 1.93 Å, where Mg had 6 F at 1.99 Å. At a charge of +1, with one unpaired electron and 71% of the atoms' spin on one Pt, it has 6 F at 1.97 to 2.20 Å, where Mg had 6 F at 1.99 Å. At a charge of 0, with two unpaired electrons and 78% of the atoms' spin on one Pt, it has 6 F at 2.14 to 2.20 Å, where Mg had 6 F at 1.99 Å. At a charge of −1, with one unpaired electron and 81% of the atoms' spin on one Pt, it has 6 F at 2.13 to 2.59 Å, where Mg had 6 F at 1.99 Å. At a charge of −2, it has 2 F at 1.98 Å, where Mg had 6 F at 1.99 Å (of which 4 F are now 2.73 to 3.20 Å away), and lies 1.2 Å off the site.", "The defect's own relaxation in HSE06 gained 0.05 eV at +2, 0.05 eV at +1, 0.03 eV at 0, 0.02 eV at −1, 0.03 eV at −2, 0.01 eV at −3 and 0.01 eV at −4.", "At a charge of +1 the defect can capture an electron from the conduction-band bottom, which frees 5.29 eV. Its luminescence isn't settled, since its levels aren't, so these numbers are only for information. The atoms then move, by 2.1 amu^½ Å in mass-weighted distance, and give 2.30 eV to phonons, so the emission peaks at 2.99 eV. Of that relaxation, 0.66 eV is the correction for the cell's size, mostly for the ions' polarisation beyond it. The motion and its forces are only those within the cell. By the forces that set off that motion, the phonons' mean energy is 73 meV, and so the Huang–Rhys factor is 32. That makes the band 0.96 eV wide at half its height in the cold, and 1.02 eV at 300 K. The two states' parabolas cross 0.97 eV up, which is the classical barrier to capture without light. Any error in HSE06's gap passes into these energies.", "At a charge of +4, +2 and −4 at least one starting structure didn't settle, or moved atoms too far out for this cell, and is left out. Where Pt has a partly filled d or f shell, its levels are less sure, since its starting structures and spins come from semilocal functionals, and a hybrid too can misplace such a shell."], "on DD-RSH-CAM": ["The defect's levels aren't settled, since at a charge of +4 and −4 a run didn't finish or didn't settle. The study goes on without counting those runs of the defect, so none of the numbers below is settled. That leaves no calculated state at a charge of +4, though one there may be stable. It may lie far lower, so any formation energy below may be far too high, and any charge beyond those that were calculated is a guess.", "Our DFT code then relaxed the perfect cell and seven of the defect's structures in DD-RSH-CAM, on the same lattice. The perfect cell's atoms moved by up to 0.01 Å, which gained 0.03 eV, and the defect's structures were given the same moves beforehand. The valence-band top and the gap of 14.21 eV are DD-RSH-CAM's by our DFT code for the crystal's own cell, whose atoms were relaxed likewise, but on a k-mesh and with its symmetry kept. That widened the gap by 0.01 eV. DD-RSH-CAM's share of exact exchange falls from 100% at short range to 51% at long range, which is the inverse of the crystal's electronic permittivity, and is half way between at 0.3 Å.", "At each structure's end our DFT code searched for a lower electronic state, with the net spin free. The atoms were held in that search, so it can miss a state that is lower only once they have moved. For the states that count it found none more than 0.03 eV lower.", "As the Fermi level rises through the gap, the defect's charge goes from +2 to +1, then 0, then −1, then −2, then −4. (+2/+1) lies 5.53 eV above the valence-band top and 8.69 eV below the conduction-band bottom. (+1/0) lies 6.86 eV above the valence-band top and 7.35 eV below the conduction-band bottom. (0/−1) lies 10.20 eV above the valence-band top and 4.01 eV below the conduction-band bottom. (−1/−2) lies 11.98 eV above the valence-band top and 2.24 eV below the conduction-band bottom. (−2/−4) lies 12.80 eV above the valence-band top and 1.42 eV below the conduction-band bottom. It takes more than one electron at once (negative U), and there the charge −3 lies 0.21 eV higher.", "Counting from the valence-band top, the study from r²SCAN's energies, in HSE06's gap of 9.5 eV, has (+2/+1) at 2.51 eV; (+1/0) at 4.08 eV; (0/−1) at 6.92 eV; (−1/−2) at 7.81 eV; (−2/−4) at 9.01 eV. That puts (+2/+1) 6.96 eV, (+1/0) 5.39 eV, (0/−1) 2.55 eV, (−1/−2) 1.66 eV and (−2/−4) 0.45 eV below HSE06's conduction-band bottom.", "At a charge of +2, it has 6 F at 1.90 Å, where Mg had 6 F at 1.99 Å. At a charge of +1, with one unpaired electron and 76% of the atoms' spin on one Pt, it has 6 F at 1.94 to 2.19 Å, where Mg had 6 F at 1.99 Å. At a charge of 0, with two unpaired electrons and 82% of the atoms' spin on one Pt, it has 6 F at 2.15 to 2.19 Å, where Mg had 6 F at 1.99 Å. At a charge of −1, with one unpaired electron and 84% of the atoms' spin on one Pt, it has 6 F at 2.19 to 2.56 Å, where Mg had 6 F at 1.99 Å. At a charge of −2, it has 2 F at 1.97 Å, where Mg had 6 F at 1.99 Å (of which 4 F are now 2.77 to 3.26 Å away), and lies 1.2 Å off the site.", "The defect's own relaxation in DD-RSH-CAM gained 0.27 eV at +2, 0.17 eV at +1, 0.04 eV at 0, 0.04 eV at −1, 0.15 eV at −2, 0.14 eV at −3 and 0.15 eV at −4.", "At a charge of +1 the defect can capture an electron from the conduction-band bottom, which frees 7.35 eV. Its luminescence isn't settled, since its levels aren't, so these numbers are only for information. The atoms then move, by 2.4 amu^½ Å in mass-weighted distance, and give 2.85 eV to phonons, so the emission peaks at 4.50 eV. Of that relaxation, 0.68 eV is the correction for the cell's size, mostly for the ions' polarisation beyond it. The motion and its forces are only those within the cell. By the forces that set off that motion, the phonons' mean energy is 76 meV, and so the Huang–Rhys factor is 38. That makes the band 1.09 eV wide at half its height in the cold, and 1.15 eV at 300 K. The two states' parabolas cross 1.8 eV up, which is the classical barrier to capture without light. Any error in DD-RSH-CAM's gap passes into these energies.", "At a charge of +4, +2 and −4 at least one starting structure didn't settle, or moved atoms too far out for this cell, and is left out. Where Pt has a partly filled d or f shell, its levels are less sure, since its starting structures and spins come from semilocal functionals, and a hybrid too can misplace such a shell."]}, "run_times": ["HSE06 single point, with a search for lower states, in our DFT code, 2 runs (78 atoms): 225 to 667 s each on 8 vCPUs (AMD EPYC, Intel Xeon).", "HSE06 relaxation, with a search for lower states, in our DFT code, 8 runs (78 atoms): 119 to 1,621 s each on 8 vCPUs (AMD EPYC, Intel Xeon).", "HSE06 band edges of the host in our DFT code (6 atoms): 5 s on 16 vCPUs (AMD EPYC).", "HSE06 relaxation of the host's own cell in our DFT code (6 atoms): 10 s on 8 vCPUs (AMD EPYC).", "HSE06 band edges of the host in our DFT code (6 atoms): 11 s on 8 vCPUs (AMD EPYC).", "DD-RSH-CAM single point, with a search for lower states, in our DFT code, 2 runs (78 atoms): 546 to 1,664 s each on 8 vCPUs (AMD EPYC, Intel Xeon).", "DD-RSH-CAM relaxation, with a search for lower states, in our DFT code, 8 runs (78 atoms): 270 to 4,591 s each on 8 vCPUs (AMD EPYC, Intel Xeon).", "DD-RSH-CAM band edges of the host in our DFT code (6 atoms): 10 s on 16 vCPUs (AMD EPYC).", "DD-RSH-CAM relaxation of the host's own cell in our DFT code (6 atoms): 80 s on 8 vCPUs (Intel Xeon).", "DD-RSH-CAM band edges of the host in our DFT code (6 atoms): 14 s on 8 vCPUs (AMD EPYC)."]}